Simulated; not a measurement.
{"property": "binding energies and charge levels of a defect pair", "host": "rutile GeO₂", "formula": "GeO2", "space_group": "P4_2/mnm", "defect": "Al on a site of Ge next to a vacancy of O", "symbol": "Al_Ge–v_O", "method": "The defects' values and the gaps are calculated by DFT, and not measured. The main ones are the hybrid HSE06's, with PBE0's and r²SCAN's beside them where those were obtained. The program is the DFT code, a plane-wave PAW code, at 420 eV, with one mean-value k-point in each supercell. In every functional the cell is held at r²SCAN's lattice, and the host's sites and the distances between them are r²SCAN's. At each charge r²SCAN relaxed many starts in the small cell (sites, bonds made or broken, spins and random moves), and the best of those in the main cell. HSE06 then relaxed the best few at the charges that might be stable, with further starts where a carrier might settle on one atom. PBE0, whose gap is wider, relaxed HSE06's lowest states again. Charged cells have Kumagai and Oba's correction (Phys. Rev. B 89, 195205), by our own code, with the static permittivity. Band edges are the perfect crystal's in the same functional, a hybrid's from a coarse mesh plus r²SCAN's change to a fine one, and they aren't shifted to the measured gap. As a check of the size, r²SCAN's lowest structures were relaxed again in the large cell. There is no spin–orbit coupling, dispersion term or vibrational energy. Each run's spin is collinear and fixed. Open shells with no net spin were tried only on dangling bonds in a covalent crystal, or where some moments had turned over by themselves. Holes on separate anions were mostly tried only with parallel spins, so their net spin is undecided.", "known_error": "Against 60 measured levels of pairs, most of them in Si and none a deep one in an oxide, this method's HSE06 missed by 0.09 eV on average and by at most 0.42, so close levels or spins may be in the wrong order, and 14 of the 60 came out metastable or at or beyond a band's edge. Against 18 measured binding energies HSE06 missed by 0.21 eV on average and by at most 0.74, nearly always binding too strongly. Other functionals' values weren't checked against measurements. Levels in wide-gap oxides and nitrides are probably less sure, since they move with the share of exact exchange. The large cell moved about 95% of r²SCAN's levels and bindings by 0.09 eV or less, though it tends to move a layered host's further. Searching 61 defects again, with three times the random moves, found a lower state in HSE06 for 5 of them, by 0.2 to 0.5 eV, and at 7 of 183 stable charges.", "definitions": "The two parts are nearest neighbours of their kinds of site, and an interstitial lies beside its partner or on an atom beside it. A binding energy is the separate parts' energy less the pair's, so it's positive where they attract. At a fixed charge the parts share it in the cheapest way that their counted states allow, which may leave a hole (h⁺) or an electron (e⁻) to the crystal. At a given Fermi level each has its own stable charge, and electrons come and go at that level. A neutral defect is the lowest of its neutral state and its charged ones with their carriers given to the crystal, at the band's edge or self-trapped. Each charge has the lowest sites, shape and spin that were found for it, so a level may join states on unlike sites. Levels are thermodynamic. Stable charges, structures and unlabelled values are HSE06's. A level at or just beyond an edge is of a localised state, and may lie inside the real gap, above all where HSE06's is too narrow. Another functional's values are for the same charges, from its own valence band, and may lie outside its own gap. They're left out where no such state was obtained in it, or its lowest isn't counted. A state isn't counted if a carrier has over 30% of its weight spread on the far half of the atoms, so shallow, hydrogen-like levels are missing, and such a donor or acceptor shows as charged across the gap. Nor is one in which the host breaks down at an extreme charge, by joining its anions with more holes than the parts bring or by further atoms leaving their sites, though most that have a milder charge's shape do count, as do most pairs with v_O at +2. Such states weren't searched in full. A state's energy is its cell's less the perfect cell's, with its electrons exchanged at the valence band's top and no reservoir for its atoms. Its nearest atoms are in Å from its middle. An atom's moment is the spin in its share of the cell, which can be a neighbour's dangling bond's. A small v is a vacancy.", "notes_with_values_in_HSE06_unless_they_name_another_method": [], "band_gap_eV": {"HSE06": 3.74, "PBE0": 4.47, "r2SCAN": 2.52}, "binding_energies": {"at_fixed_charge": [{"reaction": "Al_Ge(-1) + v_O(+2) → Al_Ge–v_O(+1)", "binding_eV": {"HSE06": 0.88, "PBE0": 0.87, "r2SCAN": 0.86, "r2SCAN_in_the_large_cell": 0.8}}, {"reaction": "Al_Ge(-1) + v_O(0) → Al_Ge–v_O(-1)", "binding_eV": {"HSE06": 0.24, "PBE0": 0.24, "r2SCAN": 0.23, "r2SCAN_in_the_large_cell": 0.19}}], "by_fermi_level_in_HSE06": [{"fermi_level": "the valence band's top", "reaction": "Al_Ge(0) + v_O(+2) + e⁻ → Al_Ge–v_O(+1)", "binding_eV": {"HSE06": 0.64}}, {"fermi_level": "mid-gap", "reaction": "Al_Ge(-1) + v_O(+2) → Al_Ge–v_O(+1)", "binding_eV": {"HSE06": 0.88}}, {"fermi_level": "the conduction band's bottom", "reaction": "Al_Ge(-1) + v_O(0) → Al_Ge–v_O(-1)", "binding_eV": {"HSE06": 0.24}}], "between_neutral_defects_in_HSE06": {"binding_eV": {"HSE06": 2.75}, "with_their_carriers_in_the_crystal": []}, "further_apart_in_r2SCAN": {"charge": 1, "about": "Some pairings beyond nearest neighbours, on the nearest pair's kinds of site, each relaxed once at its spin, with no search. A negative energy means that it's bound more strongly.", "pairings": [{"sites_apart_Å": 3.35, "energy_above_the_nearest_pair_eV": {"r2SCAN": 0.28}}, {"sites_apart_Å": 3.45, "energy_above_the_nearest_pair_eV": {"r2SCAN": 0.22}}, {"sites_apart_Å": 3.93, "energy_above_the_nearest_pair_eV": {"r2SCAN": 0.34}}, {"sites_apart_Å": 4.33, "energy_above_the_nearest_pair_eV": {"r2SCAN": 0.18}}, {"sites_apart_Å": 4.41, "energy_above_the_nearest_pair_eV": {"r2SCAN": 0.31}}]}}, "stable_charges_in_HSE06": [1, -1], "charge_transition_levels": [{"transition": "(+1/-1)", "above_valence_band_eV": {"HSE06": 2.94, "PBE0": 3.34, "r2SCAN": 1.95, "r2SCAN_in_the_large_cell": 1.98}, "below_conduction_band_in_HSE06_eV": 0.79}], "levels_of_metastable_charges_between": [{"transition": "(+1/0)", "above_valence_band_eV": {"HSE06": 3.14, "r2SCAN": 2.08}, "below_conduction_band_in_HSE06_eV": 0.6}, {"transition": "(0/-1)", "above_valence_band_eV": {"HSE06": 2.75, "r2SCAN": 1.82}, "below_conduction_band_in_HSE06_eV": 0.99}], "parts_alone": {"Al_Ge": {"stable_charges_in_HSE06": [0, -1], "charge_transition_levels": [{"transition": "(0/-1)", "above_valence_band_eV": {"HSE06": 0.24, "PBE0": 0.63}, "below_conduction_band_in_HSE06_eV": 3.5}]}, "v_O": {"stable_charges_in_HSE06": [2, 0], "charge_transition_levels": [{"transition": "(+2/0)", "above_valence_band_eV": {"HSE06": 2.63, "PBE0": 3.02, "r2SCAN": 1.64, "r2SCAN_in_the_large_cell": 1.67}, "below_conduction_band_in_HSE06_eV": 1.11}], "levels_of_metastable_charges_between": [{"transition": "(+2/+1)", "above_valence_band_eV": {"HSE06": 2.74, "PBE0": 3.14, "r2SCAN": 1.69, "r2SCAN_in_the_large_cell": 1.75}, "below_conduction_band_in_HSE06_eV": 1.0}, {"transition": "(+1/0)", "above_valence_band_eV": {"HSE06": 2.52, "PBE0": 2.9, "r2SCAN": 1.58, "r2SCAN_in_the_large_cell": 1.6}, "below_conduction_band_in_HSE06_eV": 1.22}]}}, "states": [{"method": "HSE06", "charge": 2, "stable_for_fermi_levels_eV": null, "net_spin_μB": 1, "structure": "One Al lies 0.30 Å from a 6-fold site of Ge, with 5 O at 1.75 to 1.96 Å. A 3-fold site of O is empty, 2.15 Å from the Al. Its largest moments, in μB, are 0.83 on O.", "energy_eV": {"HSE06": 4320.717}, "of_which_Kumagai_Oba_correction_eV": 0.23}, {"method": "HSE06", "charge": 1, "stable_for_fermi_levels_eV": [0.0, 2.94], "net_spin_μB": 0, "structure": "One Al lies on a 6-fold site of Ge, with 5 O at 1.76 to 1.89 Å. A 3-fold site of O is empty, 2.11 Å from the Al.", "energy_eV": {"HSE06": 4320.463}, "of_which_Kumagai_Oba_correction_eV": 0.011, "nearest_atoms": ["Al -0.49 0.49 0.80", "O -1.26 1.26 2.17", "O -1.12 1.12 -0.80", "O 0.46 -0.46 2.09", "O -1.67 -0.98 0.63", "O 0.98 1.67 0.63", "Ge -0.51 0.51 -2.37", "Ge 2.02 -2.02 -0.79", "O 2.62 -0.95 -2.18", "O 0.95 -2.62 -2.18", "O 2.63 -0.95 0.59", "O 0.95 -2.63 0.59", "O -1.66 -0.97 -2.22", "O 0.97 1.66 -2.22"], "next_state_found": {"method": "HSE06", "higher_by_eV": {"HSE06": 0.1}, "net_spin_μB": 0, "structure": "One Al lies on a 6-fold site of Ge, with 5 O at 1.75 to 1.86 Å. A 3-fold site of O is empty, 2.16 Å from the Al."}}, {"method": "HSE06", "charge": 0, "stable_for_fermi_levels_eV": null, "net_spin_μB": 1, "structure": "One Al lies on a 6-fold site of Ge, with 5 O at 1.77 to 1.86 Å. A 3-fold site of O is empty, 2.13 Å from the Al. Its largest moments, in μB, are 0.23 on Ge, 0.23 on Ge and 0.11 on O.", "energy_eV": {"HSE06": 4323.604}, "of_which_Kumagai_Oba_correction_eV": 0}, {"method": "HSE06", "charge": -1, "stable_for_fermi_levels_eV": [2.94, 3.74], "net_spin_μB": 0, "structure": "One Al lies on a 6-fold site of Ge, with 5 O at 1.79 to 1.86 Å. A 3-fold site of O is empty, 2.12 Å from the Al.", "energy_eV": {"HSE06": 4326.352}, "of_which_Kumagai_Oba_correction_eV": 0.245, "nearest_atoms": ["Al 0.75 -0.75 0.00", "Ge -1.57 1.57 1.32", "Ge -1.57 1.57 -1.32", "O 2.01 -2.01 0.00", "O -0.27 -1.43 -1.40", "O 1.43 0.27 -1.40", "O -0.27 -1.43 1.40", "O 1.43 0.27 1.40", "O -2.54 2.54 0.00"]}], "search": {"charges_tried": [-3, -2, -1, 0, 1, 2], "r2SCAN_relaxations_in_the_small_cell": 235, "r2SCAN_relaxations_in_the_main_cell": 26, "HSE06_relaxations": 9}, "host_crystal": {"lattice": "relaxed in r²SCAN", "primitive_cell_Å": ["0.0000 0.0000 2.8698", "4.4105 0.0000 0.0000", "0.0000 4.4105 0.0000"], "atoms_Å": ["Ge 0.0000 0.0000 0.0000", "Ge 2.2052 2.2052 1.4349", "O 1.3496 1.3496 0.0000", "O 3.0609 3.0609 0.0000", "O 0.8556 3.5549 1.4349", "O 3.5549 0.8556 1.4349"], "static_permittivity_in_r2SCAN_xx_yy_zz": [14.1, 14.1, 10.4], "supercells": {"small": {"atoms": 84, "nearest_image_Å": 9.7}, "main": {"atoms": 144, "nearest_image_Å": 12.3, "matrix": [[3, 0, 2], [-3, 2, 0], [-3, 0, 2]], "k_point": [0.23, -0.23, 0.25]}, "large": {"atoms": 360, "nearest_image_Å": 16.4}}}, "run_times": ["search of many r²SCAN relaxations, four at a time, in the small cell, 10 runs (83 to 84 atoms): 470 to 1,173 s each on 16 vCPUs (AMD EPYC).", "r²SCAN relaxation, in the main cell, 32 runs: 38 to 169 s each on 8 vCPUs (AMD EPYC, Intel Xeon).", "HSE06 band edges, in the primitive cell (6 atoms): 9 s on 32 vCPUs (AMD EPYC).", "r²SCAN band edges, in the primitive cell, 2 runs (6 atoms): 5 to 11 s each on 32 vCPUs (AMD EPYC).", "HSE06 relaxation, in the main cell, 10 runs: 5 to 18 s each on one H100.", "r²SCAN relaxation, in the large cell, 3 runs: 5 to 7 s each on one H100.", "PBE0 relaxation, in the main cell, 3 runs: 5 to 6 s each on one H100.", "PBE0 band edges, in the primitive cell (6 atoms): 12 s on 32 vCPUs (AMD EPYC)."]}